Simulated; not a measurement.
{"formula": "Pt2SbTe3", "space_group": "P-3m1", "property": "one free layer's structure and bands, and the energy to peel it off the crystal", "method": {"name": "r²SCAN+rVV10", "program": "dft", "known_error": "In our tests its exfoliation energies lay within the wide scatter of measurements for three crystals and 35% under the one measurement for a fourth, and of gapless layers only graphene has been compared, whose work function it put 0.3 eV too low."}, "notes": ["The layer's values leave out spin–orbit coupling.", "The layer was relaxed with about 14 Å of vacuum between its images, keeping its symmetry, and wasn't tested for distortions or unstable vibrations. Its cell is converged to about 0.3% by its stress, with any steps made between relaxations in fixed cells.", "The space group and the ground state are the bulk crystal's, as are the sizes of the errors in the later notes, though their warnings about the method hold for the layer too."], "caution": "Some of these results are doubtful; see the notes after them.", "values": {"exfoliation_energy_meV_per_Å2": 47.6, "exfoliation_energy_meV_per_atom": 225, "layer_band_gap_eV": 0.0, "layer_work_function_eV": 4.5, "layer_magnetic_order": "none", "layer_thickness_between_outermost_nuclei_Å": 2.75, "layer_strain_when_freed_percent": -0.7, "layer_spacing_in_the_crystal_Å": 5.18, "shortest_contact_between_layers_Å": 3.34}, "structure": {"free_layer": {"layer_group_in_its_standard_setting": "p-3m1", "cell": {"a": 8.03, "b": 8.03, "gamma": 120.0}, "columns": ["element", "x", "y", "height_Å"], "atoms": [["Pt", 0.0, 0.0, 0.0], ["Pt", 0.0, 0.5, 0.0], ["Pt", 0.5, 0.0, 0.0], ["Pt", 0.5, 0.5, 0.0], ["Sb", 0.3333, 0.6667, -1.375], ["Sb", 0.6667, 0.3333, 1.375], ["Te", 0.3369, 0.1684, -1.334], ["Te", 0.8316, 0.1684, -1.334], ["Te", 0.8316, 0.6631, -1.334], ["Te", 0.1684, 0.3369, 1.334], ["Te", 0.1684, 0.8316, 1.334], ["Te", 0.6631, 0.8316, 1.334]], "relaxed_in": "r²SCAN+rVV10"}, "bulk_crystal": {"cell": {"a": 8.087, "c": 5.18}, "sites": [["Pt", "1a", 0, 0, 0], ["Pt", "3e", 0.5, 0, 0], ["Sb", "2d", "1/3", "2/3", 0.2723], ["Te", "6i", 0.1702, 0.8298, 0.7433]], "relaxed_in": "r²SCAN+rVV10", "starting_structure": "a calculated one from the Alexandria database"}}, "ground_state": {"method": "r²SCAN+rVV10", "program": "dft", "energy_above_hull_meV_per_atom": 42, "magnetic_order": "none"}, "notes_on_the_results": {"notes": ["The shortest contact between the crystal's layers is Sb–Te, which may be partly a chemical bond, unlike those in the van der Waals crystals of our tests.", "The longer bonds between the layers would make the crystal count as three-dimensional if all were about 0.1 Å shorter, so calling it layered says little about how firmly the layers hold."]}, "run_times": {"this_property": ["r²SCAN+rVV10 single point, 14 runs (12 atoms): from 11 s (49 k-points, spin-polarised, cell with vacuum) to 39 s (637 k-points) on 16 vCPUs, summing to 5.8 min.", "r²SCAN+rVV10 single point, 2 runs (12 atoms, 49 k-points, cell with vacuum): 20 to 26 s each on 4 vCPUs (Intel Xeon).", "r²SCAN+rVV10 relaxation in a fixed cell, 3 runs (12 atoms, 49 k-points, cell with vacuum): from 12 s to 15 s (both of those: 5 steps) on 16 vCPUs, summing to 41 s.", "r²SCAN+rVV10 single point with band energies (12 atoms, 49 k-points, bands at 51 k-points, cell with vacuum): 23 s on 16 vCPUs (AMD EPYC).", "Together these used 1.9 vCPU-hours."]}}